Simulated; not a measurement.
{"property": "binding of a point defect to a dislocation", "host": "CdTe", "host_structure": "zinc-blende", "dislocation": "30° Shockley partial", "burgers_vector": "1/6⟨112⟩, 2.68 Å long", "line": "⟨110⟩", "glide_plane": "{111}", "core": "Cd core", "form": "glide set, unreconstructed", "defect": "Zn in place of Cd", "series": ["Substitutes for Cd, and its vacancy, at the 30° Shockley partial (Cd core) in CdTe, by defect", "Zn in place of Cd at the dislocations of CdTe, by dislocation"], "definition": "The defect's energy in the perfect crystal less that at its best place found at the core, each over the same cell without it, so that a positive value means attraction. The defect is defined by the atoms added and removed, and may take any shape. The main value has the Fermi level at the middle of each method's own gap, and on each side the charge that HSE06 makes stable there, among those found. The cores' own bands keep their filling.", "cell": "A periodic cell of 576 atoms, 18.5 Å long along the line, has two straight dislocations of opposite sign, joined by a ribbon of intrinsic stacking fault. Each lies 22 Å from the nearest other, and the cell was strained to cancel its mean stress, except along the line. The two cores are chemically unlike, and can carry opposite charges, which shifts each one's electrostatic potential. One dislocation takes the defect.", "method": "Plane-wave PAW DFT in our DFT code, at 0 K, with no vibrations or spin–orbit coupling. Every run has a cutoff of 330 eV (the middle of its fade, and below the program's default for many elements), with our DFT code's larger frozen core for Cd and Te, and Gaussian smearing of 0.01 eV. r²SCAN relaxed the structures, at its own lattice. The values in HSE06 and a dielectric-dependent r²SCAN hybrid (13.3% exact exchange, which is 1/ε∞ in r²SCAN) are single points on those. Each supercell's energy follows our DFT code's search for lower electronic states, magnetic ones included. The reference is a perfect supercell of 576 atoms with the same length along the line. Forces are under 0.02 eV/Å, at the k-point (¼, ¼, ¼). Charged cells have Kumagai and Oba's correction, with r²SCAN's static permittivity (a mean of 10.7), and the two cells are aligned by the potential at the atoms farthest from the cores. A charge counts only where our own test finds its carriers bound to the defect, and not spread through the cell or along a core. A carrier that only a hybrid's own relaxation would trap is missed.", "search": "At the core the learned potential PET-MAD made 56 relaxations, from unlike sites and from random leaps. At each charge of the main search another learned potential relaxed 35 starts. DFT relaxed 14 structures: the lowest of those and some sites picked for their strain or bonding, and at other charges its own lowest and some with a bond opened. The perfect crystal was searched likewise, with 4 in DFT.", "known_errors": "This kind of calculation missed its small check against measurements. In Si, r²SCAN binds neutral O 44% and neutral B 90% more strongly than measured, and neutral Au 53% more weakly, though measurements average over sites. A weaker check of sites, mostly against images of nitride alloys, passed with 9 of 10: in eight cases in GaN, AlN and diamond (four from one experiment) r²SCAN puts the solute on the observed side of the core, as its size alone would, and in GaN it picks the dislocation that gathers more Al, but not the one that gathers more Mg. Binding energies in other hosts, and the charge levels, are unchecked. In 15 repeats, a cell with 1.8 times the atoms changed r²SCAN's binding by 0.025 eV (3%) on average, and by up to 0.08 eV (20%) for a charged dopant in GaAs. In 5, a longer line changed it by 0.016 eV (1%) on average. In 29 random cases, two searches from different seeds, one twice as wide and neither with exchanges of atoms, gave main values within 0.05 eV in 25. For a vacancy and an interstitial in SiC they differed by 0.6 and 0.7 eV (19 and 66%). In 6 cases the energy at some charge differed by over 0.1 eV, so the other charges and the levels are less sure. On 67 bindings in 14 semiconductors, r²SCAN in VASP differed by 0.024 eV (2%) on average, and at most by 0.18 eV (43%), for Cu in InP. That leaves out five in which VASP ended in another spin state, and those in which it gave no value. In 58 tests of r²SCAN, PBEsol and RPBE on small cells, these settings gave forces within 0.5% of those at 600 eV with the default cores.", "charge": {"at_the_core": 0, "in_the_perfect_crystal": 0}, "binding_energy_eV": {"r²SCAN": 0.07, "HSE06": 0.07, "dielectric-dependent r²SCAN hybrid": 0.07}, "by_charge": {"+2": {"r²SCAN at the core": "leaves holes in a band", "r²SCAN in the perfect crystal": "leaves holes in a band"}, "0": {"r²SCAN at the core": "4 Te at 2.63–2.71 Å, 0.0 μB", "r²SCAN in the perfect crystal": "4 Te at 2.68 Å, 0.0 μB", "binding_eV": {"r²SCAN": 0.07, "HSE06": 0.07}}, "−1": {"r²SCAN at the core": "4 Te at 2.63–2.71 Å, 1.0 μB, but not stable while the clean core is neutral, so the core itself may hold these carriers", "r²SCAN in the perfect crystal": "not calculated"}, "−2": {"r²SCAN at the core": "4 Te at 2.66–2.72 Å, 0.0 μB, but not stable while the clean core is neutral, so the core itself may hold these carriers", "r²SCAN in the perfect crystal": "leaves electrons in a band"}}, "charge_levels": {"about": "Transitions between the charges that count, in eV above the perfect crystal's valence edge, so with no shallow, hydrogen-like ones. HSE06 has only the charges that r²SCAN makes stable, or nearly so, in or near its gap, at the core or in the crystal. The core's are given only within the window in which the clean core stays neutral, as judged by the clean array's bands and by opening or forming a bond to trap two carriers, with like trials of one.", "r²SCAN": {"crystal's_gap": 1.17, "in_the_perfect_crystal": "none found", "window": [0.36, 1.12], "at_the_core": "none found", "binding_eV_with_the_Fermi_level_at_the_window's_ends": [0.07, 0.07]}, "HSE06": {"crystal's_gap": 1.52, "in_the_perfect_crystal": "none found", "window": [0.38, 1.46], "at_the_core": "none found", "binding_eV_with_the_Fermi_level_at_the_window's_ends": [0.07, 0.07]}}, "by_place": {"about": "r²SCAN's binding at each unlike place that it relaxed, with the charge 0 there and in the perfect crystal.", "columns": ["x from the core's middle (Å)", "y", "the clean site's volume (% over the crystal's)", "nearest atoms", "binding (eV)"], "rows": [[-1.4, 3.8, -2.0, "4 Te at 2.63–2.71 Å", 0.07], [0.0, 0.2, 15.4, "3 Te at 2.58–2.59 Å", 0.05], [2.7, 3.7, -2.0, "4 Te at 2.64–2.70 Å", 0.05], [-11.4, -11.5, 0.0, "4 Te at 2.68 Å", 0.0, "between the dislocations"], [-3.8, -0.1, -1.3, "4 Te at 2.63–2.74 Å", -0.02]]}, "structures_in_r²SCAN": {"about": "Of the main states. Atoms are given in Å from the guest, with z along the line, and at the core y normal to {111}. The crystal's nearest neighbours are 2.84 Å apart. A Löwdin charge depends on its basis, and suits only a comparison of the two places.", "clean_core": {"period_ang": 4.64, "in_9.27_ang_of_line": {"rings_of_3_4_5_or_7_atoms": {}, "atoms_without_their_four_usual_neighbours": {"Cd bonded to 3 Te": 2}}, "shortest_and_longest_bonds_ang": {"Cd–Te": [2.75, 2.91]}, "least_and_greatest_bond_angle_deg": [93, 125]}, "at_the_core": {"ang_from_the_core's_middle": 4.0, "side": "the extra half-plane's (compressed)", "clean_site's_Voronoi_volume_percent_over_the_crystal's": -2.0, "clean_site's_neighbours": {"Te": 4}, "nearest_atoms": "4 Te at 2.63–2.71 Å", "ang_off_its_site": 0.02, "host_atoms_that_moved_over_0.3_bonds": 0, "Lowdin_charge_e": 1.17, "moment_added_to_the_cell_muB": 0.0, "atoms": ["Zn 0.00 0.00 0.00", "Te 0.04 2.63 -0.05", "Te -2.42 -1.04 0.19", "Te 1.33 -0.85 2.15", "Te 1.32 -0.85 -2.21", "Cd -3.88 -0.12 -2.11", "Cd 1.36 -3.61 2.16", "Cd -1.30 3.67 2.25", "Cd 4.06 -0.04 1.95", "Cd 1.37 -3.60 -2.37", "Cd -2.34 -3.85 0.51", "Cd -1.30 3.67 -2.34", "Cd 2.70 3.65 -0.25", "Cd 0.01 -0.01 4.57", "Cd -3.87 -0.13 2.48", "Cd 0.01 -0.01 -4.60", "Cd 4.04 -0.04 -2.63"]}, "in_the_perfect_crystal": {"nearest_atoms": "4 Te at 2.68 Å", "ang_off_its_site": 0.0, "host_atoms_that_moved_over_0.3_bonds": 0, "Lowdin_charge_e": 1.17, "moment_added_to_the_cell_muB": 0.0, "relaxation_volume_from_the_cell's_pressure_ang3": -14.7, "atoms": ["Zn 0.00 0.00 0.00", "Te -2.53 -0.89 0.00", "Te 0.00 2.68 0.00", "Te 1.26 -0.89 2.19", "Te 1.26 -0.89 -2.19", "Cd -1.32 3.74 2.29", "Cd 3.97 0.00 -2.29", "Cd -3.97 0.00 -2.29", "Cd -1.32 3.74 -2.29", "Cd -3.97 0.00 2.29", "Cd 1.32 -3.74 2.29", "Cd 1.32 -3.74 -2.29", "Cd 3.97 0.00 2.29", "Cd -2.65 -3.74 0.00", "Cd 2.64 3.74 0.00", "Cd 0.00 0.00 4.59", "Cd 0.00 0.00 -4.59"]}}, "run_times": ["r²SCAN relaxation of the host alone in the dipole's cell, with a search for lower electronic states, in our DFT code (576 atoms): 81 s on one H200.", "a search of a defect's sites and shapes, with the learned potential PET-MAD, 2 runs (576 atoms): 191 to 197 s each on 16 vCPUs (AMD EPYC).", "r²SCAN relaxation of the defect in the dipole's cell, with a search for lower electronic states, in our DFT code, 14 runs (576 atoms): 69 to 447 s each on one H100.", "relaxations with a learned potential, and not DFT, 7 runs (576 atoms): 5 to 7 s each on one shared H100.", "r²SCAN relaxation of the host after the guest has left, in the dipole's cell, with a search for lower electronic states, in our DFT code, 2 runs (576 atoms): 89 to 98 s each on one H100.", "HSE06 single point of the defect in the dipole's cell, with a search for lower electronic states, in our DFT code, 3 runs (576 atoms): 161 to 174 s each on one H100.", "HSE06 single point of the host alone in the dipole's cell, with a search for lower electronic states, in our DFT code (576 atoms): 143 s on one H200.", "r²SCAN relaxation of carriers that the clean core traps, in the dipole's cell, with a search for lower electronic states, in our DFT code, 2 runs (576 atoms): 77 to 381 s each on one H200.", "r²SCAN relaxation of carriers that the clean core traps, in the dipole's cell, with a search for lower electronic states, in our DFT code, 4 runs (576 atoms): 81 to 231 s each on one H100.", "dielectric-dependent r²SCAN hybrid single point of the defect in the dipole's cell, with a search for lower electronic states, in our DFT code (576 atoms): 228 s on one H100.", "dielectric-dependent r²SCAN hybrid single point of the host alone in the dipole's cell, with a search for lower electronic states, in our DFT code (576 atoms): 204 s on one H200.", "r²SCAN relaxation of the host alone in the perfect supercell, with a search for lower electronic states, in our DFT code (576 atoms): 61 s on one H100.", "r²SCAN relaxation of the defect in the perfect supercell, with a search for lower electronic states, in our DFT code, 4 runs (576 atoms): 67 to 90 s each on one H100.", "HSE06 single point of the defect in the perfect supercell, with a search for lower electronic states, in our DFT code (576 atoms): 166 s on one H100.", "HSE06 single point of the host alone in the perfect supercell, with a search for lower electronic states, in our DFT code (576 atoms): 135 s on one H200.", "dielectric-dependent r²SCAN hybrid single point of the defect in the perfect supercell, with a search for lower electronic states, in our DFT code (576 atoms): 252 s on one H100.", "dielectric-dependent r²SCAN hybrid single point of the host alone in the perfect supercell, with a search for lower electronic states, in our DFT code (576 atoms): 201 s on one H200."]}